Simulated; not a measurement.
{"formula": "Na2TlSn2Cl7", "space_group": "Imm2", "property": "effective masses", "method": {"name": "r²SCAN+rVV10 without spin–orbit coupling or phonons, as the bare bands' conductivity masses, averaged over each edge's carriers at 300 K", "program": "The DFT code and BoltzTraP2 26.3.1", "known_error": "In our tests against HSE06 with spin–orbit coupling, r²SCAN's mean masses were 8% off for the electrons of 12 semiconductors and 13% off for the holes of nine, which were mostly too light."}, "notes": ["A carrier's mass is the harmonic mean over directions.", "The distance to the next band is the least at one k-point, among the states within 0.1 eV of the edge.", "Spin–orbit coupling on its heavy atoms can change the masses markedly.", "Values are capped at 50 mₑ. A heavier mass is only rough, and the interpolation's noise can make it far too light.", "Coordinates of k are in the reciprocal axes of the conventional cell.", "The remaining notes are on the crystal's structure and ground state.", "Without spin–orbit coupling, the gap in r²SCAN+rVV10 of a halide of Tl or Pb is typically about 10% too narrow.", "With spin–orbit coupling a gap in r²SCAN+rVV10 is usually too narrow, so it needn't be nearer the real one than the gap without."], "values": {"electron_mass_mₑ": 0.47, "electron_masses_by_direction_mₑ": {"along a": 0.18, "along c": 1.2, "along b": 13}, "electron_density_of_states_mass_mₑ": 1.2, "effective_density_of_conduction_states_at_300_K_per_cm3": 3.3e+19, "conduction_bottom_at": "zone-boundary point k = (0.5, 0.5, 0.5)", "distance_to_the_next_conduction_band_eV": 0.14, "hole_mass_mₑ": 0.42, "hole_masses_by_direction_mₑ": {"along a": 0.26, "along c": 0.31, "along b": "over 50"}, "hole_density_of_states_mass_mₑ": 1.0, "effective_density_of_valence_states_at_300_K_per_cm3": 2.6e+19, "valence_top_at": "zone-boundary point k = (0.5, 0.5, 0.5)", "distance_to_the_next_valence_band_eV": 0.26}, "structure": {"cell": {"a": 5.582, "b": 22.21, "c": 5.678}, "sites": [["Na", "4d", 0, 0.2487, 0], ["Tl", "2a", 0, 0, 0.3484], ["Sn", "4d", 0, 0.3772, 0.4904], ["Cl", "2b", 0, 0.5, 0.5647], ["Cl", "4d", 0, 0.119, 0.0136], ["Cl", "4d", 0, 0.2505, 0.5014], ["Cl", "4d", 0, 0.3739, 0.9417]], "relaxed_in": "r²SCAN+rVV10", "starting_structure": "a calculated one from the Alexandria database"}, "ground_state": {"method": "r²SCAN+rVV10", "program": "dft", "energy_above_hull_meV_per_atom": 67, "magnetic_order": "none"}, "notes_on_the_results": {"notes": ["Holes, whose edge lies at the zone-boundary point k = (0.5, 0.5, 0.5): 0.26 mₑ along a, 0.31 along c and 1500 along b, with a harmonic mean of 0.42. Their density-of-states mass, with all bands and valleys, is 1.02 mₑ. At the edge's own wavevector, the next band lies 0.26 eV lower. Among the states within 0.1 eV of the edge, that vertical distance is no smaller."]}, "run_times": {"this_property": ["r²SCAN+rVV10 single point with band energies, 6 runs (12 atoms, 25 k-points): from 8 s (bands at 34 k-points) to 28 s (bands at 320 k-points) on 16 vCPUs, summing to 1.9 min.", "BoltzTraP2, band interpolation and Boltzmann transport (12 atoms, 5 bands, 654 irreducible k-points): 12 s on 4 vCPUs (Intel Xeon).", "Together these used 30 vCPU-minutes."]}}